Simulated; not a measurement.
{"formula": "Ba2GeAs2", "space_group": "P2_1/c", "property": "point defect", "of": {"defect": "C on As's site", "site": ["As", "4e", 0.2363, 0.6003, 0.6637]}, "method": {"name": "r²SCAN+rVV10 supercell at one k-point, searched from several starting structures in PBEsol, corrected for its size, and set against HSE06's band edges", "program": "VASP 6.6.1, with our DFT code for the band edges and the permittivity, and pydefect 0.10.1 for the correction", "known_error": "Twenty-four acceptors' levels were 0.26 eV from measured ones on average, and mostly too deep; formation energies were 0.5 eV off for Schottky and Frenkel pairs, nearly all in halides, and a like calculation of neutral oxygen vacancies was 0.8 eV off."}, "notes": ["Charges from +1 to −3 were calculated, in a supercell of 60 atoms whose images lie 9.7 Å apart. There, at one mean-value k-point, away from Γ, VASP relaxed 15 defect structures with PBEsol, and then, with r²SCAN+rVV10, the best at each charge that the defect held. A relaxation stops, often at its first step in the second functional, once it is predicted to gain under 4 meV more in the first or 8 meV in the second, and that gain is counted. One that runs out of steps may have up to 50 meV left. The size correction (after Kumagai and Oba) uses a static permittivity of 14.9 to 18.9 by axis. Of two sites it is on the one that is lowest at a charge of −1, by 0.17 eV in PBEsol. Its other charges were started only there, and on another site its levels may differ.", "Only the nearest neighbours are listed, so longer bonds may be left out."], "caution": "Some of these results are doubtful; see the notes after them.", "structure": {"cell": {"a": 8.743, "b": 9.69, "c": 7.662, "beta": 106.04}, "sites": [["Ba", "4e", 0.0034, 0.1418, 0.2577], ["Ba", "4e", 0.4824, 0.6625, 0.1022], ["Ge", "4e", 0.3604, 0.0318, 0.9756], ["As", "4e", 0.2363, 0.6003, 0.6637], ["As", "4e", 0.2436, 0.099, 0.6671]], "relaxed_in": "r²SCAN+rVV10", "starting_structure": "a calculated one from the Materials Project"}, "values": {"host_band_gap_eV": 0.91, "stable_charges": [0, -1], "further_charges_may_be_stable": true, "transition_levels": [{"charges": "0/-1", "above_valence_band_eV": null, "below_conduction_band_eV": null}], "formation_energy_with_fermi_level_at_valence_band_top_eV": {"0": null, "-1": 3.55}, "formation_energy_with_fermi_level_in_mid_gap_eV": 3.09, "growth_for_these_energies": {"favours_the_defect": "most", "chemical_potentials_from_elements_at_0_K_eV": {"C": 0.0, "As": -1.1}, "in_equilibrium_with": ["elemental C", "solid Ba₅As₄ (structure by analogy)", "solid BaGe₂ from the Materials Project"]}}, "ground_state": {"method": "r²SCAN+rVV10", "program": "our DFT code", "energy_above_hull_meV_per_atom": 0, "magnetic_order": "none"}, "notes_on_the_results": {"notes": ["Aligned by the mean electrostatic potential, HSE06's valence-band top lies 0.15 eV below r²SCAN+rVV10's, and its conduction-band bottom 0.10 eV above r²SCAN+rVV10's, whose gap is 0.66 eV with the supercell's settings. Unless it is said below, a deep level stays put while those edges move, so its depth changes by that edge's shift.", "The level (0/−1) isn't settled: at a charge of 0, the search for a trapped hole found only one that has at most a quarter of its orbital on any one atom, and whose depth this method can't give. Such a carrier can still be a small polaron that one atom shares with its neighbours. By r²SCAN or r²SCAN+rVV10, with the self-interaction taken out, most that we examined had over two thirds of their orbital on seven atoms. It isn't known whether the defect can turn positive.", "At a charge of −1, it has 1 Ge at 1.89 Å, where As had 1 Ge at 2.40 Å, and lies 0.4 Å off the site.", "These further numbers aren't settled. A state at a charge of 0 isn't counted, since a carrier might trap itself more deeply. If it is counted, then by r²SCAN+rVV10's own states, at +1, 0 and −1, (0/−1) lies 0.38 eV above the valence-band top. At a charge of 0 the search for a trapped hole found one that is bound by 0.36 eV, but only 18% of it lies on its leading atom. The distortion that traps the hole costs 0.16 eV, so that its light would peak at 0.39 eV.", "These numbers aren't settled, and are only for information. With the Fermi level at the valence-band top, the formation energy came out at 3.52 eV or less at a charge of 0. A bound isn't a run's energy, but that of the next charge with a weakly bound carrier added.", "The remaining notes are on the crystal's structure and ground state.", "At its size, the gap in r²SCAN+rVV10 is typically 20 to 40% too narrow, by our tests, and can be under half the real one."]}, "run_times": {"this_property": ["Our DFT code, r²SCAN single point (20 atoms, 16 k-points): 16 s on 4 vCPUs (AMD EPYC).", "Our DFT code, r²SCAN single point (20 atoms, 72 k-points): 14 s on 16 vCPUs (AMD EPYC).", "Our DFT code, r²SCAN single point with band energies, 3 runs (20 atoms, 40 k-points): from 13 s (bands at 29 k-points) to 34 s (bands at 99 k-points) on 16 vCPUs (AMD EPYC), summing to 62 s.", "Our DFT code, HSE06 single point with band energies (20 atoms, 24 k-points, bands at 3 k-points): 4.5 min on 32 vCPUs (AMD EPYC).", "Our DFT code, r²SCAN single point with band energies (20 atoms, 36 k-points, bands at 4 k-points): 10 s on 16 vCPUs (Intel Xeon).", "Our DFT code, r²SCAN DFPT Γ-point phonons, permittivity and Born charges with their ground state (20 atoms, 40 k-points, further k-points of its own for the field's response): 3.9 min on 16 vCPUs (AMD EPYC).", "pydefect, finite-size charge corrections, 40 runs: 2 to 5 s each on 4 vCPUs (AMD EPYC), summing to 2.0 min.", "Its runs, timed or not, include those on the perfect crystal, and any on an element, but not those behind its hull of competing phases."]}}